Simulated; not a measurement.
{"series": "Crystals in I4/mmm with 1 Sc and 2 X in the primitive cell: Hall coefficients", "what_changes": "the element X, and at times its site or the structure's type", "about": "These values are gathered from the members' own records, and the series may have further members that aren't given here. A pair of members is compared in the methods that have both. The methods disagree on it if two put it in opposite orders, each by more than any stated margin, and it's otherwise too close to tell if one is within that margin. Signs are counted likewise. A percentage is null where the mean size is within the margin. Agreement between methods doesn't show that they're right.", "quantities": [{"quantity": "the mean weak-field Hall coefficient at 295 K, for equal mean free paths, in 1e-10 m³/C", "methods_and_checks": ["Plane-wave PAW DFT, on perfect crystals at zero pressure, some of which may really be disordered, or stable only at another pressure or temperature. The main method is r²SCAN. Every method takes the main one's 0 K lattice. The transport is semiclassical, and the scattering isn't calculated: all states are assumed to have equal paths. The mean is a third of the Hall tensor's trace, and is negative for electrons. Our Hall coefficients missed their lab check, which was fixed beforehand for equal paths. In 15 nonmagnetic compounds at room temperature, two of them silicides and none an aluminide, the main method's differed from the measured ones by a median 59%, with one sign wrong, and 5 of 14 elements' signs were wrong too. For equal times the compounds' differed by 57%, with no sign wrong. With the phonons' own scattering they differed by 39%, with no sign wrong, in the 14 that gave a value. Most of the measurements are of films or were read off figures, and three doubtful ones were left out. Other studies of three of our worst misses, which we looked for only afterwards, differ from those used by up to tenfold and lie nearer to ours, so these figures may overstate our errors up to twofold."], "members": [{"member": "ScCu2 (I4/mmm)", "r²SCAN": -0.297, "PBEsol": -0.587, "LAK": -0.132, "HSE06": -0.051}, {"member": "ScAg2 (I4/mmm)", "note": "The mean Hall coefficient's sign depends on the scattering: r²SCAN's for equal paths is the opposite of that for equal times and the phonons' own scattering in r²SCAN, PBEsol and RPBE, and so may be wrong.", "r²SCAN": 0.031, "PBEsol": -0.017, "LAK": -0.031, "HSE06": -0.038, "r²SCAN with spin–orbit coupling": 0.031}, {"member": "ScAu2 (I4/mmm)", "note": "The mean Hall coefficient's sign depends on the scattering: r²SCAN's for equal paths is the opposite of that for equal times and the phonons' own scattering in r²SCAN, PBEsol and RPBE, and so may be wrong.", "r²SCAN": 0.257, "PBEsol": 0.208, "LAK": 0.207, "HSE06": 0.329, "r²SCAN with spin–orbit coupling": 0.338}], "agreement": {"margin": 0.05, "all methods": {"on_each_member's_sign": {"agree": 2, "disagree": 0, "too_close_to_tell": 1}, "on_each_pair's_order": {"agree": 2, "disagree": 0, "too_close_to_tell": 1}}, "PBEsol against r²SCAN": {"on_each_member's_sign": {"agree": 2, "disagree": 0, "too_close_to_tell": 1}, "on_each_pair's_order": {"agree": 3, "disagree": 0}, "mean_difference": -0.129, "mean_absolute_difference_as_percent_of_the_mean_size": 66.2, "mean_absolute_difference_in_changes_between_members_as_percent_of_their_mean_size": 43.7}, "LAK against r²SCAN": {"on_each_member's_sign": {"agree": 2, "disagree": 0, "too_close_to_tell": 1}, "on_each_pair's_order": {"agree": 3, "disagree": 0}, "mean_difference": 0.0177, "mean_absolute_difference_as_percent_of_the_mean_size": 47.4, "mean_absolute_difference_in_changes_between_members_as_percent_of_their_mean_size": 41.0}, "HSE06 against r²SCAN": {"on_each_member's_sign": {"agree": 2, "disagree": 0, "too_close_to_tell": 1}, "on_each_pair's_order": {"agree": 2, "disagree": 0, "too_close_to_tell": 1}, "mean_difference": 0.083, "mean_absolute_difference_as_percent_of_the_mean_size": 66.2, "mean_absolute_difference_in_changes_between_members_as_percent_of_their_mean_size": 56.9}, "r²SCAN with spin–orbit coupling against r²SCAN": {"on_each_member's_sign": {"agree": 1, "disagree": 0, "too_close_to_tell": 1}, "on_each_pair's_order": {"agree": 1, "disagree": 0}, "mean_difference": 0.0405, "mean_absolute_difference_as_percent_of_the_mean_size": 28.1, "mean_absolute_difference_in_changes_between_members_as_percent_of_their_mean_size": 35.8}}}, {"quantity": "the mean weak-field Hall coefficient at 295 K, for equal relaxation times, in 1e-10 m³/C", "methods_and_checks": ["Plane-wave PAW DFT, on perfect crystals at zero pressure, some of which may really be disordered, or stable only at another pressure or temperature. The main method is r²SCAN. Every method takes the main one's 0 K lattice. The transport is semiclassical, and the scattering isn't calculated: all states are assumed to have equal times. The mean is a third of the Hall tensor's trace, and is negative for electrons. Our Hall coefficients missed their lab check, which was fixed beforehand for equal paths. In 15 nonmagnetic compounds at room temperature, two of them silicides and none an aluminide, the main method's differed from the measured ones by a median 59%, with one sign wrong, and 5 of 14 elements' signs were wrong too. For equal times the compounds' differed by 57%, with no sign wrong. With the phonons' own scattering they differed by 39%, with no sign wrong, in the 14 that gave a value. Most of the measurements are of films or were read off figures, and three doubtful ones were left out. Other studies of three of our worst misses, which we looked for only afterwards, differ from those used by up to tenfold and lie nearer to ours, so these figures may overstate our errors up to twofold."], "members": [{"member": "ScCu2 (I4/mmm)", "r²SCAN": -1.29, "PBEsol": -1.25, "LAK": -1.33, "HSE06": -1.39}, {"member": "ScAg2 (I4/mmm)", "note": "The mean Hall coefficient's sign depends on the scattering: r²SCAN's for equal paths is the opposite of that for equal times and the phonons' own scattering in r²SCAN, PBEsol and RPBE, and so may be wrong.", "r²SCAN": -1.69, "PBEsol": -1.58, "LAK": -1.64, "HSE06": -2.09, "r²SCAN with spin–orbit coupling": -1.64}, {"member": "ScAu2 (I4/mmm)", "note": "The mean Hall coefficient's sign depends on the scattering: r²SCAN's for equal paths is the opposite of that for equal times and the phonons' own scattering in r²SCAN, PBEsol and RPBE, and so may be wrong.", "r²SCAN": -1.82, "PBEsol": -1.71, "LAK": -1.8, "HSE06": -2.38, "r²SCAN with spin–orbit coupling": -1.69}], "agreement": {"margin": 0.05, "all methods": {"on_each_member's_sign": {"agree": 3, "disagree": 0}, "on_each_pair's_order": {"agree": 2, "disagree": 0, "too_close_to_tell": 1}}, "PBEsol against r²SCAN": {"on_each_member's_sign": {"agree": 3, "disagree": 0}, "on_each_pair's_order": {"agree": 3, "disagree": 0}, "mean_difference": 0.0867, "mean_absolute_difference_as_percent_of_the_mean_size": 5.4, "mean_absolute_difference_in_changes_between_members_as_percent_of_their_mean_size": 13.2}, "LAK against r²SCAN": {"on_each_member's_sign": {"agree": 3, "disagree": 0}, "on_each_pair's_order": {"agree": 3, "disagree": 0}, "mean_difference": 0.01, "mean_absolute_difference_as_percent_of_the_mean_size": 2.3, "mean_absolute_difference_in_changes_between_members_as_percent_of_their_mean_size": 17.0}, "HSE06 against r²SCAN": {"on_each_member's_sign": {"agree": 3, "disagree": 0}, "on_each_pair's_order": {"agree": 3, "disagree": 0}, "mean_difference": -0.353, "mean_absolute_difference_as_percent_of_the_mean_size": 22.1, "mean_absolute_difference_in_changes_between_members_as_percent_of_their_mean_size": 86.8}, "r²SCAN with spin–orbit coupling against r²SCAN": {"on_each_member's_sign": {"agree": 2, "disagree": 0}, "on_each_pair's_order": {"agree": 0, "disagree": 0, "too_close_to_tell": 1}, "mean_difference": 0.09, "mean_absolute_difference_as_percent_of_the_mean_size": 5.1, "mean_absolute_difference_in_changes_between_members_as_percent_of_their_mean_size": 61.5}}}, {"quantity": "the mean weak-field Hall coefficient at 295 K, for the phonons' own scattering, in 1e-10 m³/C", "methods_and_checks": ["Plane-wave PAW DFT, on perfect crystals at zero pressure, some of which may really be disordered, or stable only at another pressure or temperature. The main method is r²SCAN. The linearised Boltzmann equation was solved at 295 K, at each functional's own 0 K lattice and without spin–orbit coupling, with harmonic phonons and their couplings from density-functional perturbation theory. It leaves out thermal expansion, anharmonicity, defects and all other scattering. The mean is a third of the Hall tensor's trace, and is negative for electrons. Our Hall coefficients missed their lab check, which was fixed beforehand for equal paths. In 15 nonmagnetic compounds at room temperature, two of them silicides and none an aluminide, the main method's differed from the measured ones by a median 59%, with one sign wrong, and 5 of 14 elements' signs were wrong too. For equal times the compounds' differed by 57%, with no sign wrong. With the phonons' own scattering they differed by 39%, with no sign wrong, in the 14 that gave a value. Most of the measurements are of films or were read off figures, and three doubtful ones were left out. Other studies of three of our worst misses, which we looked for only afterwards, differ from those used by up to tenfold and lie nearer to ours, so these figures may overstate our errors up to twofold."], "members": [{"member": "ScCu2 (I4/mmm)", "r²SCAN": -0.964, "PBEsol": -0.908, "RPBE": -1.13}, {"member": "ScAg2 (I4/mmm)", "r²SCAN": -1.11, "PBEsol": -0.962, "RPBE": -1.28}, {"member": "ScAu2 (I4/mmm)", "r²SCAN": -0.165, "PBEsol": -0.156, "RPBE": -0.24}], "agreement": {"margin": 0.05, "all methods": {"on_each_member's_sign": {"agree": 3, "disagree": 0}, "on_each_pair's_order": {"agree": 3, "disagree": 0}}, "PBEsol against r²SCAN": {"on_each_member's_sign": {"agree": 3, "disagree": 0}, "on_each_pair's_order": {"agree": 3, "disagree": 0}, "mean_difference": 0.071, "mean_absolute_difference_as_percent_of_the_mean_size": 9.5, "mean_absolute_difference_in_changes_between_members_as_percent_of_their_mean_size": 14.7}, "RPBE against r²SCAN": {"on_each_member's_sign": {"agree": 3, "disagree": 0}, "on_each_pair's_order": {"agree": 3, "disagree": 0}, "mean_difference": -0.137, "mean_absolute_difference_as_percent_of_the_mean_size": 18.4, "mean_absolute_difference_in_changes_between_members_as_percent_of_their_mean_size": 10.1}}}, {"quantity": "the transverse magnetoresistance at 295 K, in 10 T and for a path of 10 nm, in %", "methods_and_checks": ["Plane-wave PAW DFT, on perfect crystals at zero pressure, some of which may really be disordered, or stable only at another pressure or temperature. The main method is r²SCAN. Every method takes the main one's 0 K lattice. The transport is semiclassical, and the scattering isn't calculated: all states are assumed to have equal paths. It's a mean over three axes at right angles, and has no lab check."], "members": [{"member": "ScCu2 (I4/mmm)", "r²SCAN": 0.49, "PBEsol": 0.51, "LAK": 0.49, "HSE06": 0.45}, {"member": "ScAg2 (I4/mmm)", "r²SCAN": 0.43, "PBEsol": 0.47, "LAK": 0.4, "HSE06": 0.41, "r²SCAN with spin–orbit coupling": 0.42}, {"member": "ScAu2 (I4/mmm)", "r²SCAN": 0.41, "PBEsol": 0.41, "LAK": 0.39, "HSE06": 0.45, "r²SCAN with spin–orbit coupling": 0.42}], "agreement": {"margin": 0.01, "all methods": {"on_each_member's_sign": {"agree": 3, "disagree": 0}, "on_each_pair's_order": {"agree": 1, "disagree": 1, "too_close_to_tell": 1}}, "PBEsol against r²SCAN": {"on_each_member's_sign": {"agree": 3, "disagree": 0}, "on_each_pair's_order": {"agree": 3, "disagree": 0}, "mean_difference": 0.02, "mean_absolute_difference_as_percent_of_the_mean_size": 4.5, "mean_absolute_difference_in_changes_between_members_as_percent_of_their_mean_size": 50.0}, "LAK against r²SCAN": {"on_each_member's_sign": {"agree": 3, "disagree": 0}, "on_each_pair's_order": {"agree": 2, "disagree": 0, "too_close_to_tell": 1}, "mean_difference": -0.0167, "mean_absolute_difference_as_percent_of_the_mean_size": 3.8, "mean_absolute_difference_in_changes_between_members_as_percent_of_their_mean_size": 37.5}, "HSE06 against r²SCAN": {"on_each_member's_sign": {"agree": 3, "disagree": 0}, "on_each_pair's_order": {"agree": 1, "disagree": 1, "too_close_to_tell": 1}, "mean_difference": -0.00667, "mean_absolute_difference_as_percent_of_the_mean_size": 7.5, "mean_absolute_difference_in_changes_between_members_as_percent_of_their_mean_size": 100.0}, "r²SCAN with spin–orbit coupling against r²SCAN": {"on_each_member's_sign": {"agree": 2, "disagree": 0}, "on_each_pair's_order": {"agree": 0, "disagree": 0, "too_close_to_tell": 1}, "mean_difference": 0.0, "mean_absolute_difference_as_percent_of_the_mean_size": 2.4, "mean_absolute_difference_in_changes_between_members_as_percent_of_their_mean_size": 100.0}}}]}